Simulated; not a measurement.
{"material": "amorphous Al₆₄Mg₃₆ oxide", "family": "silicate glasses and oxynitrides", "design": {"base": "Al", "second": "Mg", "second_percent": 36, "third": null, "third_percent": 0, "fourth": null, "fourth_percent": 0, "nitrogen": 0}, "nominal_atomic_percent": {"Al": 27.59, "Mg": 15.52, "O": 56.9}, "method": "One cell of this glass, which learned potentials quenched from the melt and DFT then relaxed. One cell's values scatter about the glass's. Springs kept the hot anions from pairing. So fast a quench leaves more disorder than a real glass has, and the composition may really crystallise or unmix. VASP then calculated the cells in r²SCAN+rVV10 at one k-point, without spin. A cell counts as relaxed if no force is over 0.15 eV/Å. A learned potential proposes how the ions follow a strain or a field, and directions in which it slides are pinned. That can leave one cell's modulus a fifth too high. The moduli are Voigt's averages, an upper bound. Neighbours are counted within 1.32 times the cation's usual distance to its three nearest anions, and their means are over the cations. The mean bond length averages each kind of bond's median. The formation energy is from the elements' crystals and molecules, whose runs had their own cutoff and k-meshes, with no correction. The electrons' responses are plain r²SCAN's. The spectrum is of independent electrons on a finer mesh, with the empty bands raised by HSE06's shift. Tauc's line is fitted where α is 30,000 to 200,000 per cm, and no gap is given where it ends well below the cells' lowest transitions. The index is at 633 nm, from ε∞ in a finite field, with that spectrum's dispersion.", "check_against_measurements": {"summary": "Against measurements on dense films and bulk glasses of oxides and oxynitrides, this method's mean error, and its root-mean-square error in a change, were: density 1% low and 5% (45 cases); Young's modulus 18% low and 21% (29 cases); index 1% high and 3% (34 cases); dielectric constant κ 3% low and 37% (76 cases); Tauc gap 13% low and 23% (31 cases, and 1 with no value). Over amorphous materials of all sorts, they were 1% high and 2% for 50 bond lengths, and 1% high and 13% for 53 coordination numbers. No formation energy or thermal conductivity was compared.", "properties": {"density": {"bar": "met", "least_change_taken_as_resolved": "12%"}, "Young's modulus": {"bar": "missed, with an error in a change of 21% (23% among films), against a bar of 11% and 64% for predicting no change", "least_change_taken_as_resolved": "26%"}, "refractive index": {"bar": "missed, with an error in a change of 4.1% among films, against a bar of 3.5% and 19% for predicting no change", "least_change_taken_as_resolved": "7%"}, "dielectric constant κ": {"bar": "missed, with an error in a change of 37% (45% among films), against a bar of 15% and 90% for predicting no change", "least_change_taken_as_resolved": "57%"}, "Tauc gap": {"bar": "missed, with an error in a change of 23%, against a bar of 9% and 39% for predicting no change", "least_change_taken_as_resolved": "26%"}, "mean bond length": {"bar": "missed, with an error in a change of 2.7% among films, against a bar of 2% and 22% for predicting no change", "least_change_taken_as_resolved": "4%"}, "mean coordination number": {"bar": "missed, with an error in a change of 13% (15% among films), against a bar of 10% and 69% for predicting no change", "least_change_taken_as_resolved": "17%"}}}, "atoms_in_the_cell": {"Al": 28, "Mg": 16, "O": 58}, "density_g_per_cm3": 3.004, "youngs_modulus_gpa": 139.408, "mean_coordination": 4.568, "mean_bond_length_angstrom": 1.886, "formation_energy_ev_per_atom": -3.118, "static_dielectric_constant": 8.372, "refractive_index": 1.659, "tauc_gap_ev": 5.028, "bulk_modulus_gpa": 113.095, "shear_modulus_gpa": 53.844, "electronic_dielectric_constant": 2.707, "hse06_gap_between_levels_at_gamma_ev": 4.619, "failures": [], "structure_from_the_learned_potential": {"cubic_cell_side_angstrom": 10.469, "positions_angstrom": {"Al": [[6.479, 9.278, 3.202], [9.28, 5.498, 10.117], [5.54, 7.9, 8.619], [1.158, 1.671, 7.265], [4.918, 0.125, 5.312], [6.894, 7.106, 1.022], [3.268, 8.888, 9.35], [10.426, 8.419, 10.263], [5.199, 2.901, 10.287], [8.004, 3.977, 4.433], [4.119, 5.374, 1.259], [9.442, 4.352, 7.022], [2.846, 8.102, 5.37], [1.733, 5.986, 6.747], [6.082, 5.354, 6.406], [4.258, 2.449, 7.236], [7.905, 9.076, 9.546], [0.779, 9.925, 2.271], [8.149, 2.836, 9.185], [0.909, 3.584, 4.947], [9.717, 10.248, 5.186], [2.053, 3.299, 2.382], [0.507, 1.645, 10.459], [4.218, 5.434, 8.496], [7.882, 1.46, 3.476], [7.309, 8.392, 6.141], [3.522, 5.699, 4.716], [9.832, 4.986, 2.839]], "Mg": [[3.888, 0.573, 2.351], [6.43, 6.267, 3.632], [0.44, 9.056, 7.541], [5.514, 10.037, 0.523], [3.11, 1.256, 10.142], [7.826, 4.043, 1.343], [4.931, 3.148, 3.771], [1.965, 6.532, 9.755], [2.386, 0.785, 4.769], [6.117, 0.535, 8.331], [8.462, 0.922, 0.898], [1.388, 6.612, 2.477], [10.034, 7.136, 5.31], [7.239, 2.057, 6.153], [9.241, 8.182, 2.474], [3.287, 8.398, 1.981]], "O": [[8.558, 2.432, 2.269], [6.92, 6.779, 5.554], [0.034, 6.663, 9.818], [4.976, 9.358, 2.372], [2.412, 5.361, 8.242], [1.143, 4.704, 2.812], [5.769, 6.254, 7.925], [7.133, 0.141, 10.04], [7.592, 1.849, 7.934], [1.87, 2.32, 0.932], [9.706, 4.666, 1.12], [7.852, 5.039, 3.097], [6.795, 2.683, 4.264], [2.111, 4.833, 5.358], [9.542, 9.221, 8.885], [4.368, 1.285, 4.088], [7.002, 8.759, 7.842], [4.409, 4.53, 10.155], [6.279, 8.207, 10.245], [9.408, 2.146, 10.092], [8.967, 4.377, 8.704], [4.52, 1.974, 8.917], [1.657, 2.39, 3.887], [4.839, 4.123, 7.207], [10.378, 5.753, 6.645], [5.17, 5.012, 4.689], [3.923, 7.211, 9.247], [6.891, 3.141, 10.365], [3.422, 9.82, 0.363], [0.004, 0.248, 0.936], [3.462, 9.682, 5.543], [8.559, 1.058, 5.049], [2.732, 1.97, 6.532], [1.43, 1.326, 8.965], [10.082, 9.699, 3.566], [3.71, 4.065, 2.474], [7.654, 5.813, 0.194], [8.709, 8.369, 0.586], [1.573, 8.578, 9.14], [3.566, 6.707, 6.198], [7.394, 0.102, 2.532], [2.934, 7.186, 3.779], [2.801, 6.524, 1.11], [1.285, 7.785, 6.159], [9.743, 3.999, 4.404], [9.025, 8.747, 5.867], [7.727, 4.25, 6.19], [5.511, 6.231, 1.846], [0.608, 0.233, 6.273], [2.318, 10.131, 3.0], [4.714, 1.652, 0.976], [0.794, 8.309, 1.5], [10.065, 6.677, 3.426], [7.295, 7.81, 2.736], [4.638, 9.519, 8.445], [6.298, 9.467, 4.993], [5.443, 1.265, 6.531], [0.196, 3.048, 6.619]]}}, "structure_relaxed_by_dft": {"cubic_cell_side_angstrom": 10.463, "positions_angstrom": {"Al": [[6.485, 9.276, 3.194], [9.278, 5.482, 10.104], [5.533, 7.898, 8.62], [1.155, 1.667, 7.26], [4.913, 0.129, 5.307], [6.915, 7.108, 1.017], [3.26, 8.886, 9.347], [10.412, 8.398, 10.25], [5.195, 2.898, 10.281], [7.996, 3.981, 4.429], [4.122, 5.373, 1.258], [9.438, 4.344, 7.015], [2.841, 8.101, 5.378], [1.73, 5.98, 6.749], [6.081, 5.355, 6.409], [4.253, 2.452, 7.228], [7.895, 9.071, 9.536], [0.78, 9.914, 2.272], [8.143, 2.826, 9.171], [0.908, 3.587, 4.942], [9.706, 10.242, 5.188], [2.054, 3.297, 2.383], [0.506, 1.639, 10.453], [4.217, 5.431, 8.491], [7.885, 1.464, 3.471], [7.297, 8.395, 6.131], [3.523, 5.695, 4.725], [9.829, 4.98, 2.837]], "Mg": [[3.883, 0.564, 2.346], [6.423, 6.272, 3.628], [0.437, 9.051, 7.54], [5.507, 10.037, 0.511], [3.108, 1.256, 10.132], [7.82, 4.048, 1.338], [4.936, 3.146, 3.762], [1.964, 6.528, 9.752], [2.383, 0.783, 4.769], [6.115, 0.536, 8.324], [8.456, 0.934, 0.894], [1.39, 6.611, 2.49], [10.021, 7.129, 5.311], [7.227, 2.056, 6.141], [9.246, 8.174, 2.465], [3.3, 8.386, 1.989]], "O": [[8.548, 2.444, 2.261], [6.903, 6.781, 5.549], [0.033, 6.651, 9.8], [4.983, 9.353, 2.365], [2.412, 5.355, 8.243], [1.152, 4.704, 2.824], [5.77, 6.255, 7.929], [7.131, 0.144, 10.035], [7.586, 1.839, 7.919], [1.867, 2.32, 0.932], [9.71, 4.664, 1.118], [7.848, 5.044, 3.091], [6.791, 2.686, 4.258], [2.111, 4.829, 5.361], [9.532, 9.211, 8.88], [4.362, 1.287, 4.082], [6.992, 8.76, 7.834], [4.409, 4.527, 10.149], [6.273, 8.203, 10.241], [9.403, 2.142, 10.078], [8.957, 4.368, 8.695], [4.521, 1.978, 8.907], [1.651, 2.383, 3.885], [4.837, 4.125, 7.2], [10.373, 5.744, 6.637], [5.167, 5.007, 4.689], [3.917, 7.21, 9.242], [6.889, 3.127, 10.361], [3.411, 9.812, 0.372], [10.462, 0.253, 0.949], [3.458, 9.682, 5.548], [8.551, 1.06, 5.046], [2.728, 1.971, 6.525], [1.432, 1.316, 8.959], [10.079, 9.689, 3.57], [3.719, 4.057, 2.463], [7.653, 5.798, 0.193], [8.689, 8.343, 0.582], [1.567, 8.571, 9.14], [3.567, 6.707, 6.203], [7.395, 0.108, 2.522], [2.941, 7.184, 3.784], [2.798, 6.519, 1.116], [1.279, 7.78, 6.16], [9.735, 3.999, 4.403], [9.013, 8.74, 5.862], [7.723, 4.257, 6.187], [5.515, 6.235, 1.839], [0.604, 0.232, 6.271], [2.321, 10.105, 3.004], [4.714, 1.643, 0.972], [0.773, 8.299, 1.497], [10.059, 6.675, 3.427], [7.3, 7.808, 2.734], [4.64, 9.526, 8.463], [6.292, 9.466, 4.984], [5.435, 1.266, 6.526], [0.194, 3.041, 6.611]]}}, "run_times": ["melt and quench on the learned potential PET-MAD-S 1.6 (with VASP's single points, to correct its pressure), 6 runs (100 to 102 atoms): 5,595 to 12,747 s each on 4 vCPUs (AMD EPYC, Intel Xeon).", "r²SCAN+rVV10 relaxation in VASP, 6 runs (100 to 102 atoms): 162 to 537 s each on 16 vCPUs (AMD EPYC, Intel Xeon).", "r²SCAN response to a field in VASP, 4 runs (100 to 102 atoms): 729 to 1,012 s each on 16 vCPUs (AMD EPYC).", "r²SCAN+rVV10 force constants in VASP, 4 runs (100 to 102 atoms): 586 to 1,069 s each on 16 vCPUs (AMD EPYC).", "r²SCAN+rVV10 elastic constants in VASP, 6 runs (100 to 102 atoms): 600 to 1,106 s each on 16 vCPUs (AMD EPYC).", "HSE06 levels in VASP, 4 runs (100 to 102 atoms): 93 to 150 s each on 16 vCPUs (AMD EPYC, Intel Xeon).", "r²SCAN optical spectrum in VASP, 4 runs (100 to 102 atoms): 496 to 605 s each on 16 vCPUs (AMD EPYC)."]}